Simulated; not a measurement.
{"formula": "Nb8Sn2Ge", "space_group": "C2/m", "property": "relaxed structure and formation energy", "method": {"name": "r²SCAN", "program": "dft", "known_error": "On alloys and other crystals with few anions or none in our tests, it missed measured formation enthalpies by 0.05 eV per atom and volumes by 1.5% on average. Its competing phases and elements may have used any of our builds. Put on one zero, their energies agreed within 0.13 meV per atom in nine of ten, but about one magnetic run in fifty ended in another state."}, "notes": ["A learned potential took the relaxation's first steps, and DFT finished it. No distortion of lower symmetry was looked for, except any that an order of spins or orbitals brings, so the crystal may be unstable against one.", "The values with spin–orbit coupling rest on a further run, with no atom moved. All the others leave it out.", "The hull is built from a list of measured and predicted phases of these elements, in the same method. Most of those were relaxed by a learned potential and then loosely by DFT, which in a few left the potential's cell as it was.", "In our tests the cohesive energies of 22 transition metals missed by 0.4 eV per atom on average, and a compound carries its elements' errors in proportion.", "The states at the Fermi level are averaged over about 0.1 eV.", "A label such as Nb1 counts that element's sites, in the structure's order.", "The formation energy is relative to bcc Nb, grey Sn and diamond Ge.", "Our list of phases has no other structure of this formula, so none was compared.", "r²SCAN puts grey tin, the reference for Sn, about 0.1 eV per atom too far below white tin, the metal (against the real difference in Mehl et al., arXiv:2010.07168). So a metal's formation energy can be about 0.1 eV too high for each Sn atom, as our fit to measured intermetallics also finds, with a wide scatter. That changes its energy above the hull only where elemental Sn is a competing phase."], "values": {"formation_energy_eV_per_atom": -0.192, "energy_above_hull_meV_per_atom": 112, "cohesive_energy_eV_per_atom": 5.81, "band_gap_eV": 0.0, "states_at_fermi_level_per_eV_per_atom": 0.66, "unenhanced_sommerfeld_coefficient_mJ_per_K2_per_mol_of_atoms": 1.55, "density_g_per_cm3": 8.66, "volume_Å3_per_atom": 18.36, "magnetic_order": "none", "formation_energy_with_spin_orbit_eV_per_atom": -0.193, "band_gap_with_spin_orbit_eV": 0.0, "states_at_fermi_level_with_spin_orbit_per_eV_per_atom": 0.66, "dimensions_of_bonding": 3, "is_polar": false, "nearest_neighbours_Å": {"Nb–Nb": 2.7, "Nb–Ge": 2.74, "Nb–Sn": 2.86}, "neighbours": {"Nb1": "10 Nb at 2.70 to 3.56 Å, 2 Sn at 2.93 Å and 2 Ge at 2.96 and 2.97 Å", "Nb2": "8 Nb (4 at 2.70 to 2.86 and 4 at 3.21 to 3.30 Å), 1 Ge at 2.74 Å and 3 Sn (1 at 2.90 and 2 at 2.92 Å)", "Nb3": "10 Nb at 2.85 to 3.56 Å and 4 Sn (1 at 2.86, 1 at 3.08 and 2 at 3.19 Å)", "Nb4": "2 Ge at 2.83 Å, 9 Nb at 2.86 to 3.46 Å and 3 Sn (1 at 3.02, 1 at 3.03 and 1 at 3.15 Å)", "Sn": "12 Nb at 2.86 to 3.19 Å", "Ge": "10 Nb at 2.74 to 2.97 Å"}, "shortest_distances_of_other_pairs_Å": {"Sn–Ge": 3.59}, "lowest_mixture_of_other_formulas": [{"formula": "Nb3Sn", "space_group": "Pm-3n", "share_of_atoms": 0.727, "formation_energy_eV_per_atom": -0.226, "structure_is_from": "the Materials Project"}, {"formula": "Nb2Ge", "space_group": "Pnma", "share_of_atoms": 0.273, "formation_energy_eV_per_atom": -0.511, "structure_is_from": "Alexandria"}], "energy_above_that_mixture_meV_per_atom": 112}, "structure": {"cell": {"a": 15.906, "b": 4.845, "c": 5.261, "beta": 94.81}, "sites": [["Nb", "4i", 0.0865, 0, 0.5225], ["Nb", "4i", 0.1718, 0, 0.0994], ["Nb", "4i", 0.2665, 0, 0.6627], ["Nb", "4i", 0.4557, 0, 0.7467], ["Sn", "4i", 0.3535, 0, 0.2075], ["Ge", "2a", 0, 0, 0]], "relaxed_in": "r²SCAN", "before_relaxation": {"source": "a calculated one from the Alexandria database", "space_group": "C2/m", "cell": {"a": 15.964, "b": 4.865, "c": 5.3, "beta": 94.86}, "sites": [["Nb", "4i", 0.0867, 0, 0.5222], ["Nb", "4i", 0.1718, 0, 0.0994], ["Nb", "4i", 0.2666, 0, 0.6621], ["Nb", "4i", 0.4557, 0, 0.7465], ["Sn", "4i", 0.3536, 0, 0.2065], ["Ge", "2a", 0, 0, 0]]}}, "notes_on_the_results": {"notes": ["No lower state came from starting with parallel or opposed spins."]}, "run_times": {"relaxation_and_ground_state": ["The learned potential PET-MAD, first guess at the structure, which DFT may not use (11 atoms): 17 s on 4 vCPUs (AMD EPYC).", "r²SCAN single point, 3 runs (11 atoms): from 16 s (196 k-points, light settings) to 24 s (60 k-points, spin-polarised) on 4 vCPUs (Intel Xeon), summing to 57 s.", "r²SCAN single point, 9 runs: from 7 s (11 atoms, 420 k-points) to 33 s (22 atoms, 96 k-points, spin-polarised, light settings) on 16 vCPUs, summing to 2.4 min.", "r²SCAN relaxation (11 atoms, 192 k-points, 7 steps): 15 s on 16 vCPUs (Intel Xeon).", "r²SCAN single point with band energies (11 atoms, 240 k-points, bands at 282 k-points): 17 s on 16 vCPUs (Intel Xeon).", "r²SCAN single point with density of states (11 atoms, 100 k-points, 800-point k-mesh for the density of states): 16 s on 16 vCPUs (Intel Xeon).", "r²SCAN+SOC single point with density of states (11 atoms, 100 k-points, 800-point k-mesh for the density of states): 79 s on 16 vCPUs (AMD EPYC).", "Together these used 76 vCPU-minutes."]}}